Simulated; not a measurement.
{"material": "amorphous SiO₂/largely crystalline HfO₂ with an oxide layer of 75% Ra and 25% Ta", "family": "dipole layers between amorphous silica and largely crystalline hafnia", "design": {"dopant": "Ra", "codopant": "Ta", "share": 25}, "added_cations_1e14_per_cm2": {"Ra": 5.44, "Ta": 1.81}, "method": "Learned potentials made this structure. NEP89 quenched the two films, and PET-MAD relaxed them, and then, with every mass set to 25 u, melted the middle of the stack at 5000 K, held it at 3200 K for 4.5 ps, cooled it to 1400 K in 9 ps and then to 100 K, and relaxed it. r²SCAN at 500 eV (PAW, Γ point, dipole correction) then relaxed it for up to 12 steps, towards 0.12 eV/Å. Atoms tagged 0 stayed where the potentials put them, and those tagged 2 moved as one body. The undoped stacks' and crystalline oxides' values were calculated beforehand in the DFT code, with the same PAW files. A threshold shift is the vacuum step of a blank, which is the same stack with a layer of HfO₂, less this stack's.", "check_against_measurements": "This method missed its check: for six elements, differences between mean shifts were 0.32 V off, where 0.25 was allowed and predicting no change gives 0.44. That supports a large change's direction, and not its size. The other quantities are unchecked. No measured shift was compared for Ra.", "limits": "There is no silicon channel, gate metal or fixed charge, and the layer was put at the interface by hand. The potentials have no explicit long-range electrostatics. PET-MAD's energies favour large dipoles more than r²SCAN's do, so it probably exaggerates differences between layers. The slab's free faces can set its gap. The melt's height is fixed by an assumed volume for each oxide, which the added thickness mostly repeats.", "note": "This is one small glass. Its step scatters from glass to glass by 0.6 to 1.2 V, depending on the layer, so only the mean of many is a prediction. A state's shares are as the DFT code divides it among the atoms, and another division would give other shares.", "zero_of_the_shifts": "The blank only adds HfO₂ to HfO₂, which should shift nothing, yet its vacuum step lies 0.26 ± 0.05 V from that of the stack with no layer, for an unknown cause. So the zero of these shifts is unsure by about that much, and those from the blank were mostly more negative than the measured ones.", "threshold_shift_of_all_cells_V": {"mean": -0.951, "standard_error": 0.089, "cells": 128, "mean_from_the_stack_with_no_layer": -0.686}, "r2SCAN": {"vacuum_step_hafnia_less_silica_eV": -1.255, "slab_gap_eV": 3.566, "highest_filled_state_shares": {"O": 0.91, "Si": 0.0, "Hf": 0.04, "Ra": 0.04, "Ta": 0.0}, "lowest_empty_state_shares": {"O": 0.49, "Si": 0.01, "Hf": 0.05, "Ra": 0.43, "Ta": 0.02}, "threshold_shift_V": -0.035, "largest_force_left_eV_per_angstrom": 0.35, "dopants": {"Ra": {"effective_coordination_number": 5.29, "oxygen_bond_angstrom": 2.759, "share_of_its_oxygens_on_Si": 0.23, "share_of_its_oxygens_on_Hf": 0.64}, "Ta": {"effective_coordination_number": 3.78, "oxygen_bond_angstrom": 1.848, "share_of_its_oxygens_on_Si": 0.38, "share_of_its_oxygens_on_Hf": 0.25}}, "Si_O_Si_bridges": 45, "oxygens_on_one_Si": 6, "O_O_bonds": 0}, "structure_from_the_learned_potentials": {"cell_angstrom": [10.5, 10.5, 30.0], "elements": "O Si O Si O O O Si Si Si Si O O O O O O O Si O O O O O O O O Si Si O O O Si Si Si Si O O O O O Si O Si Si O O Si O O O Si Si Si O O Si O O O O O O O O O O Si Si O O Si O O O Hf Hf O O O O Hf Hf O O Hf O O O Hf Hf O Hf O O O O O O Hf Hf Hf O Hf Hf O O O O O O O O O Hf Hf Hf O O O O Hf Hf O O O Hf O O Hf O Hf Hf O Hf O O O O Hf O O O O O O Ra O O Ra O Ta O Ta Ra Ra Ra O O O Ra O O", "tags": "0001110010001000011100110010001011000011000011100001111111001111101111101221112211222212211111211122221112111111111222212222221111212121221222221111111111111111111", "positions_angstrom": [[5.39, 8.342, 5.831], [2.246, 3.444, 5.915], [2.34, 6.485, 7.899], [3.579, 8.937, 10.894], [9.187, 5.396, 10.601], [6.293, 9.366, 12.86], [1.194, 2.421, 5.198], [0.856, 8.887, 6.414], [7.809, 4.644, 10.064], [4.861, 2.137, 6.53], [2.404, 6.354, 6.27], [0.125, 1.775, 7.523], [9.842, 8.87, 10.059], [1.341, 10.381, 5.976], [5.27, 7.155, 8.147], [6.27, 3.005, 6.542], [5.158, 4.375, 8.39], [3.394, 3.885, 10.19], [1.959, 1.136, 11.014], [5.412, 6.667, 12.701], [3.773, 2.955, 5.623], [7.704, 4.504, 8.426], [0.304, 8.832, 12.67], [3.199, 4.662, 12.953], [3.962, 6.274, 5.902], [1.108, 8.76, 8.011], [2.531, 8.001, 10.11], [6.443, 4.4, 7.395], [5.823, 9.786, 6.445], [7.312, 9.922, 5.856], [7.685, 10.319, 10.568], [1.628, 7.661, 5.675], [6.409, 5.382, 12.489], [6.423, 2.674, 11.529], [0.986, 2.712, 8.503], [5.941, 8.342, 9.003], [6.418, 5.698, 6.402], [5.719, 9.681, 8.074], [3.021, 10.438, 10.836], [10.434, 6.296, 12.802], [4.353, 1.982, 8.081], [0.433, 1.247, 6.019], [5.031, 0.62, 5.972], [8.786, 10.09, 6.409], [10.401, 10.393, 12.771], [5.076, 8.661, 10.338], [3.724, 8.587, 12.497], [1.553, 7.498, 8.913], [9.752, 8.802, 6.146], [9.444, 0.815, 5.557], [1.853, 4.984, 5.58], [2.715, 3.832, 11.707], [0.239, 4.983, 10.292], [5.175, 8.196, 13.199], [0.483, 0.694, 11.517], [2.579, 2.226, 12.027], [7.354, 10.407, 12.154], [5.428, 2.347, 10.31], [0.121, 3.906, 9.15], [8.699, 10.322, 8.024], [7.529, 8.158, 9.168], [6.724, 5.547, 10.851], [5.802, 3.832, 12.488], [0.578, 6.54, 9.829], [1.706, 1.783, 9.575], [2.088, 3.343, 7.514], [1.178, 4.392, 11.413], [8.5, 9.474, 9.415], [4.507, 3.146, 9.242], [7.802, 3.188, 10.794], [6.687, 1.357, 12.414], [5.295, 6.881, 6.545], [3.725, 7.558, 20.99], [7.912, 0.57, 24.798], [7.584, 9.32, 22.985], [4.74, 5.768, 20.689], [7.397, 4.112, 19.254], [0.934, 7.599, 21.163], [10.353, 0.575, 24.747], [5.055, 9.327, 22.789], [3.276, 9.547, 19.48], [2.338, 3.831, 19.325], [1.221, 4.07, 23.274], [2.661, 4.069, 24.8], [5.102, 7.575, 24.747], [9.058, 5.821, 24.374], [8.632, 5.768, 19.055], [7.912, 4.07, 24.802], [2.334, 2.32, 22.986], [9.928, 2.443, 20.617], [7.39, 7.393, 19.27], [1.874, 0.525, 17.078], [0.008, 7.56, 17.485], [5.96, 8.9, 18.873], [2.662, 0.57, 24.8], [8.972, 0.532, 20.509], [8.872, 7.727, 20.656], [1.036, 0.506, 21.104], [7.584, 2.322, 22.987], [3.806, 5.82, 24.375], [3.807, 9.319, 24.374], [6.471, 4.072, 23.275], [10.284, 6.33, 16.02], [9.989, 5.818, 20.667], [10.025, 9.373, 20.779], [2.334, 9.32, 22.985], [8.841, 4.125, 20.96], [6.26, 7.557, 21.107], [5.994, 5.856, 19.055], [0.892, 4.181, 20.944], [8.803, 2.696, 18.921], [3.708, 3.995, 20.863], [6.202, 4.104, 21.101], [0.818, 2.324, 19.097], [4.988, 2.4, 20.65], [1.221, 0.571, 23.274], [9.058, 2.321, 24.375], [10.353, 4.076, 24.744], [10.307, 2.328, 22.79], [0.614, 6.273, 18.998], [7.912, 7.57, 24.799], [1.222, 7.571, 23.272], [9.057, 9.32, 24.374], [2.662, 7.569, 24.798], [10.306, 9.33, 22.788], [10.305, 5.829, 22.788], [4.975, 9.16, 20.66], [8.564, 8.222, 17.824], [0.03, 8.986, 15.916], [2.242, 7.559, 19.556], [2.334, 5.819, 22.985], [1.848, 0.552, 19.245], [6.471, 7.571, 23.274], [3.34, 1.866, 19.543], [6.471, 0.57, 23.273], [2.118, 7.814, 17.475], [7.584, 5.82, 22.988], [10.353, 7.576, 24.745], [3.209, 5.818, 19.282], [3.807, 2.32, 24.376], [5.056, 2.326, 22.791], [5.102, 4.075, 24.747], [5.103, 0.572, 24.746], [5.055, 5.829, 22.79], [5.802, 0.524, 21.028], [5.045, 8.122, 14.791], [1.997, 6.548, 14.096], [8.176, 7.79, 12.116], [7.34, 4.21, 17.194], [4.971, 4.488, 16.434], [0.558, 9.296, 19.032], [9.818, 7.508, 11.557], [5.953, 2.629, 18.937], [0.42, 0.251, 15.917], [9.76, 3.868, 16.58], [8.158, 7.495, 14.786], [4.08, 9.267, 16.816], [7.45, 5.388, 13.693], [2.636, 3.921, 17.429], [8.785, 10.456, 12.983], [7.582, 0.577, 18.243], [9.428, 1.15, 16.37], [0.663, 0.561, 14.074]]}, "structure_after_r2SCAN": {"cell_angstrom": [10.5, 10.5, 30.0], "elements": "O Si O Si O O O Si Si Si Si O O O O O O O Si O O O O O O O O Si Si O O O Si Si Si Si O O O O O Si O Si Si O O Si O O O Si Si Si O O Si O O O O O O O O O O Si Si O O Si O O O Hf Hf O O O O Hf Hf O O Hf O O O Hf Hf O Hf O O O O O O Hf Hf Hf O Hf Hf O O O O O O O O O Hf Hf Hf O O O O Hf Hf O O O Hf O O Hf O Hf Hf O Hf O O O O Hf O O O O O O Ra O O Ra O Ta O Ta Ra Ra Ra O O O Ra O O", "tags": "0001110010001000011100110010001011000011000011100001111111001111101111101221112211222212211111211122221112111111111222212222221111212121221222221111111111111111111", "positions_angstrom": [[5.39, 8.342, 5.831], [2.246, 3.444, 5.915], [2.34, 6.485, 7.899], [3.576, 8.964, 10.896], [9.215, 5.343, 10.627], [6.352, 9.326, 12.829], [1.194, 2.421, 5.198], [0.856, 8.887, 6.414], [7.861, 4.61, 10.055], [4.861, 2.137, 6.53], [2.404, 6.354, 6.27], [0.125, 1.775, 7.523], [9.864, 8.848, 10.015], [1.341, 10.381, 5.976], [5.27, 7.155, 8.147], [6.27, 3.005, 6.542], [5.158, 4.375, 8.39], [3.484, 3.876, 10.254], [1.963, 1.169, 10.994], [5.288, 6.696, 12.356], [3.773, 2.955, 5.623], [7.704, 4.504, 8.426], [0.391, 8.942, 12.628], [3.227, 4.661, 13.015], [3.962, 6.274, 5.902], [1.108, 8.76, 8.011], [2.527, 8.014, 10.113], [6.443, 4.4, 7.395], [5.823, 9.786, 6.445], [7.312, 9.922, 5.856], [7.722, 10.317, 10.565], [1.628, 7.661, 5.675], [6.256, 5.379, 12.339], [6.43, 2.625, 11.464], [0.986, 2.712, 8.503], [5.941, 8.342, 9.003], [6.418, 5.698, 6.402], [5.719, 9.681, 8.074], [3.004, 10.456, 10.814], [10.629, 6.33, 12.734], [4.353, 1.982, 8.081], [0.433, 1.247, 6.019], [5.031, 0.62, 5.972], [8.786, 10.09, 6.409], [10.435, 10.49, 12.72], [5.065, 8.691, 10.315], [3.764, 8.673, 12.505], [1.553, 7.498, 8.913], [9.752, 8.802, 6.146], [9.444, 0.815, 5.557], [1.853, 4.984, 5.58], [2.757, 3.837, 11.76], [0.267, 4.976, 10.312], [5.232, 8.135, 13.095], [0.446, 0.751, 11.399], [2.593, 2.22, 12.044], [7.396, 10.394, 12.152], [5.49, 2.261, 10.219], [0.121, 3.906, 9.15], [8.699, 10.322, 8.024], [7.526, 8.162, 9.162], [6.744, 5.522, 10.761], [5.718, 3.801, 12.321], [0.587, 6.522, 9.807], [1.778, 1.825, 9.549], [2.088, 3.343, 7.514], [1.233, 4.358, 11.386], [8.517, 9.461, 9.412], [4.528, 3.133, 9.247], [7.83, 3.154, 10.786], [6.676, 1.336, 12.399], [5.295, 6.881, 6.545], [4.198, 8.154, 20.621], [8.362, 1.196, 24.432], [8.033, 9.946, 22.619], [5.244, 6.373, 20.314], [7.87, 4.773, 18.68], [1.407, 8.244, 20.804], [10.802, 1.201, 24.381], [5.505, 9.952, 22.422], [3.707, 10.147, 19.112], [2.749, 4.521, 18.982], [1.671, 4.696, 22.907], [3.111, 4.694, 24.434], [5.552, 8.2, 24.381], [9.507, 6.446, 24.007], [9.191, 6.465, 18.627], [8.361, 4.696, 24.436], [2.784, 2.946, 22.62], [10.336, 3.04, 20.241], [7.84, 8.026, 18.963], [2.346, 0.95, 16.704], [0.289, 7.859, 17.308], [6.355, 9.466, 18.537], [3.112, 1.195, 24.434], [9.4, 1.148, 20.211], [9.353, 8.347, 20.32], [1.508, 1.097, 20.729], [8.034, 2.947, 22.62], [4.256, 6.445, 24.008], [4.257, 9.944, 24.007], [6.921, 4.697, 22.909], [10.636, 6.533, 15.967], [10.433, 6.404, 20.348], [10.502, 10.014, 20.406], [2.784, 9.946, 22.619], [9.295, 4.76, 20.553], [6.719, 8.203, 20.78], [6.519, 6.498, 18.707], [1.348, 4.744, 20.667], [9.198, 3.267, 18.551], [4.163, 4.632, 20.513], [6.676, 4.718, 20.723], [1.239, 2.943, 18.744], [5.445, 3.064, 20.243], [1.67, 1.196, 22.908], [9.507, 2.946, 24.009], [10.802, 4.701, 24.378], [10.756, 2.953, 22.423], [1.206, 6.651, 18.78], [8.362, 8.196, 24.433], [1.671, 8.196, 22.906], [9.507, 9.946, 24.008], [3.111, 8.194, 24.432], [10.755, 9.955, 22.422], [10.755, 6.455, 22.422], [5.391, 9.783, 20.292], [8.906, 8.818, 17.453], [0.41, 9.117, 15.624], [2.708, 8.121, 19.197], [2.784, 6.444, 22.619], [2.314, 1.17, 18.845], [6.921, 8.196, 22.908], [3.76, 2.525, 19.181], [6.92, 1.195, 22.907], [2.438, 8.284, 17.166], [8.034, 6.445, 22.621], [10.802, 8.201, 24.378], [3.768, 6.42, 18.889], [4.256, 2.945, 24.009], [5.506, 2.952, 22.425], [5.551, 4.7, 24.38], [5.552, 1.197, 24.38], [5.505, 6.454, 22.424], [6.225, 1.164, 20.614], [5.142, 7.886, 14.68], [2.211, 6.796, 14.203], [8.291, 7.765, 12.193], [7.873, 4.944, 16.715], [5.381, 4.724, 15.884], [0.962, 9.916, 18.64], [9.934, 7.57, 11.6], [6.326, 3.364, 18.473], [0.792, 0.383, 15.753], [10.603, 3.987, 16.367], [8.323, 7.249, 14.867], [4.507, 9.676, 16.46], [7.099, 5.395, 13.678], [2.872, 4.517, 17.056], [8.822, 10.514, 12.969], [7.874, 1.134, 17.97], [9.883, 1.322, 16.322], [0.753, 0.764, 13.913]]}, "run_times": ["melt and quench of 2 cells with the learned potential PET-MAD, 64 runs (163 atoms): 2,093 to 5,482 s each on 4 vCPUs (AMD EPYC, Intel Xeon).", "r²SCAN relaxation, 128 runs (163 atoms): 359 to 2,235 s each on 16 vCPUs (AMD EPYC, Intel Xeon).", "HSE06 single point, 4 runs (163 atoms): 521 to 1,198 s each on 16 vCPUs (AMD EPYC, Intel Xeon)."]}